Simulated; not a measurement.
{"formula": "Bi5CuS8", "space_group": "C2", "property": "lattice thermal conductivity", "of": {"temperature_K": 600}, "method": {"name": "the phonons' Boltzmann equation with three-phonon, four-phonon and isotope scattering, and wave-like tunnelling between branches, on forces from r²SCAN", "program": "The DFT code, phono3py 4.13 and FourPhonon 1.3, with our own scripts for the force constants", "known_error": "In our tests near 300 K, some in PBEsol, crystals that were too anharmonic for this method or had imaginary modes came out at 0.3 to 4 times the measured value."}, "notes": ["The crystal is taken as perfectly ordered, and any mixing of its elements on one kind of site, as in a solid solution, would usually lower the conductivity, and greatly if their masses differ widely.", "An element's sites are numbered in the order in which the structure lists them.", "Wavevectors q are in the reciprocal axes of the conventional cell.", "The vibrations are calculated without spin–orbit coupling, which can shift them with such heavy atoms.", "The remaining notes are on the crystal's structure and ground state.", "r²SCAN puts Cu's and Ag's filled d levels too high, so such a compound's gap is typically 0.6 to 1.1 eV too narrow, and can close.", "With spin–orbit coupling a gap in r²SCAN is usually too narrow, so it needn't be nearer the real one than the gap without."], "caution": "Some of these results are doubtful; see the notes after them.", "structure": {"cell": {"a": 13.155, "b": 4.054, "c": 14.283, "beta": 114.47}, "sites": [["Bi", "2a", 0, 0, 0], ["Bi", "4c", 0.1561, 0.5033, 0.8447], ["Bi", "4c", 0.2154, 0.5461, 0.3655], ["Cu", "2b", 0, 0.7221, 0.5], ["S", "4c", 0.0061, 0.9959, 0.8052], ["S", "4c", 0.1259, 1.0018, 0.4523], ["S", "4c", 0.1424, 0.5185, 0.6531], ["S", "4c", 0.1631, 0.4933, 0.0681]], "relaxed_in": "r²SCAN", "starting_structure": "a calculated one from the Materials Project"}, "values": {"conductivity_W_per_m_K": null}, "ground_state": {"method": "r²SCAN", "program": "dft", "energy_above_hull_meV_per_atom": 11, "magnetic_order": "none"}, "notes_on_the_results": {"notes": ["The conductivity isn't settled, since at 600 K the calculated widths of its phonons are on average 15.2% of their frequencies, counting none as over 100%, and we trust this perturbation theory only up to 8%. The fitted force constants give no imaginary phonon.", "The solution itself came to 0.75 W/(m K), as a mean over directions. That and the figures below may be far off, and count as no values. In our tests, crystals that were too anharmonic mostly came out at 0.4 to 0.9 times their measured conductivities, but CuI at 4 times. The force constants were fitted to the forces in 142 randomly displaced supercells, with Born charges found by perturbation theory with r²SCAN.", "By direction, the solution came to 0.72 W/(m K) along a, 1.06 along b and 0.54 along c, and its principal values are 0.46, 0.72 and 1.06. The lowest lies 9° from the normal to a and b.", "The heat capacity is 1.65 MJ/(m³ K). In displacements as large as classical thermal motion's, the cubic forces are 30% of the harmonic ones. The strongest bonds set that figure, which says little of a loosely held atom. Over all the modes, most of which carry little heat, the phonons' widths are on average 15.2% of their frequencies. Four-phonon collisions make 24% of the scattering of those that carry the heat.", "Half of the heat is carried by phonons below 27 cm⁻¹, and nine tenths below 96, in a spectrum that reaches 316. Half is carried by free paths of over 9.8 nm, in modes that hold 0.67% of the heat capacity. Half is carried by phonons that are faster than 1.6 km/s, and half by those that live longer than 6.5 ps. These medians follow whichever modes still carry the heat, so more scattering can raise them. Those figures are of the mean over directions. In the worst one, half of the heat is carried by modes that hold 0.15% of the heat capacity, and the carriers' velocities have a median component that way of 1.0 km/s, and their lifetimes a median of 9.5 ps. In the best, those are 0.85%, 1.3 km/s and 4.3 ps.", "By frequency, in steps of 20 cm⁻¹ from zero, the shares of the heat are 36, 38, 10, 4, 2, 1, 2, 1 and 2%, with 4% above 180. By branch, counted from the lowest at each wavevector, the first 6 carry 28, 23, 10, 10, 5 and 2%, and the other 36 together 22%.", "These are the 8 modes with the largest shares of the heat on this mesh of 450 wavevectors, each with its number of equivalent wavevectors, its frequency, speed and lifetime, and their joint share: branch 1 at q = (1/5, 0, 0), ×2, 10 cm⁻¹, 1.8 km/s, 48 ps, 3.4%; branch 3 at q = (1/5, 0, 0), ×2, 18 cm⁻¹, 3.0 km/s, 15 ps, 3.1%; branch 4 at q = (1/5, 0, −1/3), ×2, 28 cm⁻¹, 3.2 km/s, 8.0 ps, 2.8%; branch 1 at q = (0, 1/15, 0), ×2, 9 cm⁻¹, 1.6 km/s, 46 ps, 2.7%; branch 1 at q = (1/5, 1/15, 0), ×4, 12 cm⁻¹, 1.6 km/s, 26 ps, 2.6%; branch 2 at q = (1/5, 1/15, 0), ×4, 14 cm⁻¹, 1.7 km/s, 21 ps, 2.5%; branch 3 at q = (0, 1/15, 0), ×2, 20 cm⁻¹, 3.4 km/s, 8.6 ps, 2.2%; branch 1 at q = (1/5, 1/15, −1/3), ×4, 15 cm⁻¹, 1.7 km/s, 14 ps, 1.9%. The modes nearest Γ also stand for the longer waves that the mesh misses, so their shares, and those of the lowest frequencies, depend on the mesh. The four-phonon rates are sampled at random, so the lifetime and share of a mode that is scattered mostly that way can be far off.", "It would be 17% higher without four-phonon scattering, the same with one isotope of each element, and the same by relaxation times, which treat every collision as resisting the flow. Tunnelling between modes gives 50% of it, or 0.38 W/(m K), which is left out of the shares of the heat above. Our own correction for the longest sound waves, which phono3py's mesh samples poorly, gives 8% of the conductivity. In grains of 100 nm, whose walls scatter every phonon, it is 0.69 W/(m K), or 92% as much. That includes 0.38 W/(m K) of tunnelling, which was calculated again with the walls' scattering added to the modes' widths. Of the heat in those grains, tunnelling aside, half is carried below 28 cm⁻¹ and nine tenths below 122, and the lowest three branches carry 57%. With tunnelling, the conductivity within such a grain is 0.65 W/(m K) along a, 0.99 along b and 0.50 along c. Tunnelling isn't calculated again for the mean values without four-phonon scattering and with one isotope of each element, but is held at 0.38 W/(m K).", "By the fitted force constants, the lowest optical mode at Γ is 22 cm⁻¹, moving the atoms mostly along b, with 83% of its kinetic energy on Bi (49% on Bi3 and 18% on Bi1) and 14% on S; and the lowest mode of the waves that double the cell, at q = (0, 0, 1/2), is 14 cm⁻¹, moving the atoms mostly along b, with 79% of its kinetic energy on Bi (73% on Bi3) and 14% on S. Under 40 cm⁻¹ the fit can be off by tens of cm⁻¹, and can hide a weak instability. A mode can be low because its atoms are heavy, so these shares needn't show which atom is held most loosely.", "At 600 K its phonons are strongly damped. Heat then also shifts their frequencies, which is left out, and can change the value by a third or more.", "A separate calculation of its harmonic spectrum, by frozen waves, found no imaginary mode at its own wavevectors.", "The remaining notes are on the crystal's structure and ground state.", "Spin–orbit coupling takes the ground state's density of states at the Fermi level from 0.00 to 0.02 per eV per atom."]}, "run_times": {"this_property": ["Drawing of randomly displaced supercells: 2 s on 4 vCPUs (Intel Xeon).", "r²SCAN single point, 146 runs: from 9 s (42 atoms, 8 k-points) to 70 s (70 atoms, 16 k-points) on 16 vCPUs, summing to 57 min.", "r²SCAN DFPT permittivity and Born charges with their ground state (14 atoms, 135 k-points, 270-point k-mesh for the density and further k-points of its own for the field's response): 3.4 min on 16 vCPUs (Intel Xeon).", "phono3py and FourPhonon, phonon Boltzmann transport with three-phonon scattering and randomly sampled four-phonon processes, after a fit of force constants to given forces (14 atoms, 450 three-phonon q-points): 7.3 min on 16 vCPUs (AMD EPYC).", "Together these used 18 vCPU-hours."]}}